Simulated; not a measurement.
{"formula": "NdAgSn", "space_group": "P6_3mc", "property": "band gap", "method": {"name": "HSE06, without phonons or spin–orbit coupling", "program": "our DFT code", "known_error": "In our tests HSE06 closed several narrow gaps, of up to 0.3 eV, and an optical one of 0.75 eV. A zero can also be false where the real crystal has a lower symmetry."}, "notes": ["The remaining notes are on the crystal's structure and ground state.", "Nd is calculated as trivalent, with its 4f electrons held in the core, so their moment and levels are left out. Its PAW file is pslibrary's, regenerated with an added f projector that was set by agreement with VASP.", "The ground state's values with spin–orbit coupling are our DFT code's without it, plus the changes that VASP finds in r²SCAN, since our DFT code can't add it with our PAW files that hold 4f electrons in the core."], "values": {"band_gap_eV": 0.0}, "structure": {"cell": {"a": 4.78, "c": 7.69}, "sites": [["Nd", "2a", 0, 0, 0], ["Ag", "2b", "1/3", "2/3", 0.1952], ["Sn", "2b", "1/3", "2/3", 0.7799]], "relaxed_in": "r²SCAN", "starting_structure": "a calculated one from the Materials Project"}, "ground_state": {"method": "r²SCAN", "program": "our DFT code", "energy_above_hull_meV_per_atom": 0, "band_gap_eV": 0.0, "band_gap_with_spin_orbit_eV": 0.0, "magnetic_order_without_4f_moments": "none"}, "run_times": {"this_property": ["Our DFT code, HSE06 single point with band energies (6 atoms, 144 k-points, bands at 1 k-point): 39 s on 16 vCPUs (AMD EPYC)."]}}